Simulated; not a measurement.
{"formula": "Ca6Zn2Sn", "space_group": "Immm", "property": "orbital make-up of the electronic states", "method": {"name": "r²SCAN, with Löwdin's projections of the states", "program": "our DFT code", "known_error": "In our tests on 61 crystals, our DFT code and VASP agreed within 0.05 eV on a centre and 1 point on a share nine times in ten, but another choice of orbitals often changes a share by 10 to 60% of itself, and typically moves a centre by 0.1 eV, or by 0.3 for an early metal's d and 0.7 for a metal's p."}, "notes": ["Our DFT code projects the states on free atoms' orbitals, made orthogonal by Löwdin's method, and our own script averages over energy, so counts and shares are approximate.", "A shell's centre is the mean energy of the middle 80% of its filled states, over all its element's atoms, and its marks are the means around their 10% and 90% points. Its count includes its share of the bonds, so a formally empty shell has one too.", "In our tests against measurement (in arXiv:1505.05245 and arXiv:2007.11150), r²SCAN put the d states of Zn and Cd 1.6 to 3.2 eV too high.", "Energies are from the Fermi level, and states are counted down to −17 eV. A shell may have gaps between its marks, so its centre is a mean and needn't be a level. Weight in a distant band can pull a mark far out, and the centre too.", "Densities of states are of both spins, and are converged to about 5%, except beside narrow peaks and in dips. Those at the Fermi level are averaged over about 0.1 eV, so beside a steep edge they take in its tail.", "The rest of the states lies in shells that aren't named, such as most elements' outer s, or in no orbital, as between the atoms. Most metals' empty p shells aren't projected on, so their neighbours' counts and shares take in part of that weight.", "The empty d shell of Ca is projected on for the shares, and not for the counts.", "The d shell of Ca is wide enough to take in part of the neighbours' states, so its weight at the Fermi level can be too high.", "These states are calculated without spin–orbit coupling, which would split Sn 5p."], "structure": {"cell": {"a": 10.167, "b": 10.297, "c": 10.563}, "sites": [["Ca", "8l", 0, 0.2966, 0.2449], ["Ca", "8m", 0.2128, 0, 0.1752], ["Ca", "8n", 0.2722, 0.3178, 0], ["Zn", "4g", 0, 0.1302, 0], ["Zn", "4i", 0, 0, 0.3837], ["Sn", "2b", 0, 0.5, 0.5], ["Sn", "2d", 0.5, 0, 0.5]], "relaxed_in": "r²SCAN", "starting_structure": "a calculated one from the Alexandria database"}, "values": {"filled_shells": {"Zn 3d": {"electrons_per_atom": 10.0, "centre_eV": -7.28, "lower_mark_eV": -7.5, "upper_mark_eV": -7.0}, "Sn 5s": {"electrons_per_atom": 1.8, "centre_eV": -7.0, "lower_mark_eV": -7.4, "upper_mark_eV": -4.2}, "Sn 5p": {"electrons_per_atom": 4.4, "centre_eV": -1.58, "lower_mark_eV": -2.7, "upper_mark_eV": -0.6}}, "states_at_the_fermi_level_per_eV_per_atom": 0.51, "mean_states_per_eV_per_atom_in_ranges_from_the_fermi_level": {"−1.5 to 0 eV": 0.63, "−0.3 to 0 eV": 0.59, "0 to 0.3 eV": 0.63, "0 to 1.5 eV": 0.76}, "shares_at_the_fermi_level_percent": {"Ca 3d": 58, "Sn 5p": 3, "the rest": 39}, "states_at_the_fermi_level_per_eV_per_atom_of_its_element": {"Ca 3d": 0.44, "Zn 3d": 0.004, "Sn 5s": 0.008, "Sn 5p": 0.15}}, "ground_state": {"method": "r²SCAN", "program": "our DFT code", "energy_above_hull_meV_per_atom": 26, "magnetic_order": "none"}, "notes_on_the_results": {"notes": ["Within 1.5 eV of the Fermi level the density of states, per eV and atom and averaged over about 0.1 eV, is highest (1.04) at +1.25 eV. Within 1.5 eV of the Fermi level it is lowest (0.31) at the lower end of that range."]}, "run_times": {"this_property": ["Our DFT code, r²SCAN single point with density of states, 2 runs (18 atoms, 5×5×5 k-mesh, 9×9×9 k-mesh for the density of states): 65 to 66 s each on 16 vCPUs (AMD EPYC).", "Of these, the runs added for the analysis of the shells (methods run: r²SCAN) used 17 vCPU-minutes.", "Of these, the runs added for the analysis of the Fermi level (methods run: r²SCAN) used 18 vCPU-minutes.", "A calculation may also rest on runs that weren't added for it."]}}